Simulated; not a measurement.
{"series": "Scattering at Cr3Si(100), ending in Cr and Si, with roughness on the atoms' scale", "what_changes": "the roughness", "about": "These values are gathered from the members' own records, and the series may have further members that aren't given here. A pair of members is compared in the methods that have both. The methods disagree on it if two put it in opposite orders, each by more than any stated margin, and it's otherwise too close to tell if one is within that margin. Signs are counted likewise. A percentage is null where the mean size is within the margin. Agreement between methods doesn't show that they're right.", "quantities": [{"quantity": "drift_lost", "methods_and_checks": ["Plane-wave PAW DFT in the DFT code gave the probabilities with which the face reflects each Bloch state at the Fermi level of a half-infinite crystal into each other one. Boltzmann's equation then gave what that costs a current along the face, with the crystal's own band velocities and one mean free path for all states. Nothing is fitted. Structures were relaxed in r²SCAN (with rVV10 under a sheet), in cells about 1 nm wide, but for steps and ordered layers. A learned potential first relaxed any defects and roughness, and annealed or melted any cover that was laid at random, which may have ordered. All methods share those structures. Faces and their endings were chosen by their geometry, and not by their energies. drift_lost is 0 for a face that keeps every electron's velocity along it, and 1 for a diffuse one, and it passes 1 where electrons are turned back. One minus it is the specularity that gives a thick film the same resistivity under Fuchs' boundary condition on this crystal's own Fermi surface. That isn't the one that the free-electron formula would fit, nor the share that keeps its wavevector. The added resistivity times the thickness is for one such face on a film that is much thicker than the mean free path, and doesn't depend on that path. Both are means over the current's directions in the face, unless one is named. A point defect's cross-section is the rise in drift_lost over the flat bare face's, times the area for each defect. The atoms are frozen. Left out are roughness on scales beyond the cell, any conduction by surface states or by a covering layer itself, collisions while an electron lingers at the face, and a thin film's own quantised bands. This method missed its lab check. The main method differed from 14 measured rises in resistivity of thin single-crystal films, of 6 elemental metals, by a factor of 1.8 on average (all too low), with a guessed roughness or cover and the other face diffuse. In the one magnet it was over fourfold too low. It differed from 12 measured effects of covering or roughening a face by a factor of 2.0 on average, and on differences between one metal's covers did hardly better than predicting none. Nearly all of those measurements are from one laboratory. No compound has a firm check. Earlier calculations of scattering at faces missed too. For adsorbates in eight small cells, a cutoff of 570 eV, a thicker slab and a denser self-consistent mesh each moved drift_lost by at most 1.5%, four times the summed k-points by at most 3% (but one bare face's by 7%), and a deeper and finer relaxation by at most 6%. Cells 1.5 times as wide moved it by at most 3% for four rough faces and by +13% for an oxidised one, and raised four lone adsorbates' cross-sections by 0 to 23%. A smearing of 0.2 eV can itself change a face's reflections. Quantum wave packets, in tight-binding models fitted to DFT, were run on wide unrelaxed films 4 to 10 nm thick, with a lifetime of 15 fs. Their rise over the bulk's resistivity was the following multiple of this model's for the same finite film: 1.07 to 1.4 for rough Cu(111) and Cu(100), 1.4 to 1.6 for rough Rh(111), 1.6 to 2.4 for rough Mo(100), 0.8 to 0.9 for flat Cu(111), 1.2 to 1.3 for flat Rh(111), and 1.6 to 1.9 for flat Mo(100). On flat Cu(100) they gave a rise of 2 to 4%, where this model gives under 0.5%."], "members": [{"member": "flat and bare"}, {"member": "half of a further layer, on random sites"}, {"member": "half of a further layer, as a strip between two straight steps"}]}]}